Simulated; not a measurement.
{"material": "amorphous Ti₄₈La₃₂Nb₂₀ oxide", "family": "optical oxide films and glasses", "design": {"base": "Ti", "second": "Nb", "second_percent": 20, "third": "La", "third_percent": 32, "fourth": null, "fourth_percent": 0}, "nominal_atomic_percent": {"La": 10.88, "Nb": 6.8, "O": 65.99, "Ti": 16.33}, "method": "One cell of this glass, which learned potentials quenched from the melt and DFT then relaxed. One cell's values scatter about the glass's. Springs kept the hot anions from pairing. So fast a quench leaves more disorder than a real glass has, and the composition may really crystallise or unmix. VASP then calculated the cells in r²SCAN+rVV10 at one k-point, without spin. A cell counts as relaxed if no force is over 0.15 eV/Å. A learned potential proposes how the ions follow a strain or a field, and directions in which it slides are pinned. That can leave one cell's modulus a fifth too high. The moduli are Voigt's averages, an upper bound. Neighbours are counted within 1.32 times the cation's usual distance to its three nearest anions, and their means are over the cations. The mean bond length averages each kind of bond's median. The formation energy is from the elements' crystals and molecules, whose runs had their own cutoff and k-meshes, with no correction. The electrons' responses are plain r²SCAN's. The spectrum is of independent electrons on a finer mesh, with the empty bands raised by HSE06's shift. Tauc's line is fitted where α is 30,000 to 200,000 per cm, and no gap is given where it ends well below the cells' lowest transitions. The index is at 633 nm, from ε∞ in a finite field, with that spectrum's dispersion.", "check_against_measurements": {"summary": "Against measurements on dense films and bulk glasses of oxides and oxynitrides, this method's mean error, and its root-mean-square error in a change, were: density 1% low and 5% (45 cases); Young's modulus 18% low and 21% (29 cases); index 1% high and 3% (34 cases); dielectric constant κ 3% low and 37% (76 cases); Tauc gap 13% low and 23% (31 cases, and 1 with no value). Over amorphous materials of all sorts, they were 1% high and 2% for 50 bond lengths, and 1% high and 13% for 53 coordination numbers. No formation energy or thermal conductivity was compared.", "properties": {"density": {"bar": "met", "least_change_taken_as_resolved": "12%"}, "Young's modulus": {"bar": "missed, with an error in a change of 21% (23% among films), against a bar of 11% and 64% for predicting no change", "least_change_taken_as_resolved": "26%"}, "refractive index": {"bar": "missed, with an error in a change of 4.1% among films, against a bar of 3.5% and 19% for predicting no change", "least_change_taken_as_resolved": "7%"}, "dielectric constant κ": {"bar": "missed, with an error in a change of 37% (45% among films), against a bar of 15% and 90% for predicting no change", "least_change_taken_as_resolved": "57%"}, "Tauc gap": {"bar": "missed, with an error in a change of 23%, against a bar of 9% and 39% for predicting no change", "least_change_taken_as_resolved": "26%"}, "mean bond length": {"bar": "missed, with an error in a change of 2.7% among films, against a bar of 2% and 22% for predicting no change", "least_change_taken_as_resolved": "4%"}, "mean coordination number": {"bar": "missed, with an error in a change of 13% (15% among films), against a bar of 10% and 69% for predicting no change", "least_change_taken_as_resolved": "17%"}}}, "known_limit": "In the comparison with measurements, five of nine films with much La or Zr had a calculated κ of 1.6 to 1.8 times the measured one, though two of LaLuO₃ had a third too little. So a rise in κ that comes from adding either may not be real.", "atoms_in_the_cell": {"La": 11, "Nb": 7, "O": 66, "Ti": 16}, "density_g_per_cm3": 5.049, "youngs_modulus_gpa": 92.333, "mean_coordination": 6.265, "mean_bond_length_angstrom": 2.176, "formation_energy_ev_per_atom": -3.41, "static_dielectric_constant": 25.404, "refractive_index": 2.221, "tauc_gap_ev": 4.323, "bulk_modulus_gpa": 88.665, "shear_modulus_gpa": 34.805, "electronic_dielectric_constant": 4.709, "hse06_gap_between_levels_at_gamma_ev": 4.23, "failures": [], "structure_from_the_learned_potential": {"cubic_cell_side_angstrom": 10.959, "positions_angstrom": {"La": [[2.283, 4.755, 8.857], [6.738, 5.946, 9.5], [1.588, 7.529, 5.535], [3.623, 0.685, 2.976], [10.851, 1.315, 4.983], [10.355, 7.575, 8.632], [2.478, 3.808, 4.871], [7.523, 0.435, 1.986], [5.986, 9.752, 8.974], [0.602, 9.251, 1.038], [6.611, 6.109, 2.818]], "Nb": [[5.843, 2.99, 4.816], [3.198, 7.767, 9.873], [1.156, 2.274, 1.152], [9.433, 9.001, 3.896], [4.875, 5.888, 6.499], [10.117, 5.197, 0.298], [4.664, 9.108, 5.306]], "O": [[1.34, 2.704, 10.032], [5.399, 10.099, 2.236], [3.067, 4.537, 0.982], [4.413, 2.907, 3.618], [6.182, 7.183, 7.359], [1.817, 7.045, 8.721], [9.934, 9.662, 10.149], [4.319, 2.73, 6.304], [7.473, 10.156, 10.888], [7.851, 10.216, 4.101], [8.805, 5.819, 8.075], [3.108, 1.931, 0.995], [10.896, 6.168, 6.493], [4.15, 3.151, 9.391], [4.862, 0.172, 5.206], [7.767, 0.209, 8.444], [6.56, 1.439, 3.982], [8.754, 0.734, 6.108], [6.462, 9.64, 6.377], [4.202, 6.253, 9.488], [5.852, 4.38, 0.283], [7.382, 3.945, 4.179], [9.983, 1.405, 8.589], [0.479, 5.88, 1.765], [2.782, 9.936, 1.641], [8.675, 7.248, 3.478], [4.358, 6.909, 2.196], [9.18, 9.386, 1.95], [9.408, 1.847, 3.355], [6.687, 2.063, 6.444], [4.804, 0.858, 8.019], [3.771, 9.015, 8.507], [3.074, 9.933, 6.34], [9.01, 8.548, 5.822], [7.117, 7.281, 0.865], [5.154, 5.03, 4.876], [1.643, 9.371, 9.844], [8.45, 4.518, 10.558], [5.595, 4.612, 7.658], [9.828, 7.192, 0.116], [3.054, 5.338, 6.653], [10.867, 10.212, 4.136], [8.568, 1.553, 0.019], [7.838, 8.077, 9.386], [10.608, 3.478, 1.1], [3.891, 7.612, 6.194], [6.063, 7.787, 4.633], [2.358, 7.458, 0.679], [7.893, 5.998, 5.639], [1.406, 2.39, 3.036], [0.128, 5.238, 9.722], [5.751, 1.86, 0.383], [2.021, 0.667, 7.928], [9.245, 3.318, 6.732], [0.68, 9.049, 7.196], [8.92, 5.238, 2.109], [0.419, 0.658, 0.985], [7.071, 2.756, 8.868], [2.289, 5.802, 3.728], [4.711, 8.69, 10.862], [7.614, 3.007, 1.83], [2.355, 1.351, 5.195], [1.155, 3.148, 7.255], [10.206, 4.56, 4.235], [0.122, 7.74, 3.694], [3.626, 8.983, 3.838]], "Ti": [[2.034, 9.764, 8.117], [4.233, 8.827, 1.696], [4.413, 3.148, 0.245], [8.376, 1.971, 7.552], [8.312, 8.428, 0.207], [10.251, 6.09, 3.194], [0.8, 1.959, 8.512], [2.682, 6.018, 1.927], [7.104, 0.232, 5.465], [9.342, 5.203, 6.511], [7.386, 7.708, 5.959], [3.525, 0.803, 6.468], [8.873, 3.523, 3.099], [8.903, 0.165, 9.85], [7.303, 3.007, 0.049], [5.377, 2.599, 8.037]]}}, "structure_relaxed_by_dft": {"cubic_cell_side_angstrom": 10.957, "positions_angstrom": {"La": [[2.307, 4.796, 8.73], [6.691, 5.957, 9.508], [1.599, 7.473, 5.592], [3.551, 0.641, 3.022], [10.855, 1.299, 4.979], [10.368, 7.607, 8.649], [2.522, 3.797, 4.806], [7.517, 0.441, 1.992], [5.971, 9.802, 9.025], [0.559, 9.231, 1.048], [6.579, 6.052, 2.773]], "Nb": [[5.835, 2.978, 4.833], [3.174, 7.781, 9.861], [1.222, 2.268, 1.097], [9.415, 8.978, 3.908], [4.927, 5.962, 6.359], [10.137, 5.212, 0.282], [4.655, 9.12, 5.382]], "O": [[1.415, 2.76, 9.97], [5.389, 10.131, 2.212], [3.057, 4.495, 1.057], [4.438, 2.816, 3.595], [6.202, 7.172, 7.408], [1.881, 7.099, 8.559], [9.908, 9.665, 10.149], [4.302, 2.719, 6.288], [7.469, 10.176, 10.894], [7.783, 10.134, 4.094], [8.794, 5.848, 8.124], [3.159, 1.888, 0.964], [10.908, 6.13, 6.545], [4.19, 3.244, 9.39], [4.862, 0.185, 5.239], [7.76, 0.243, 8.453], [6.607, 1.43, 4.011], [8.75, 0.729, 6.097], [6.45, 9.611, 6.368], [4.174, 6.254, 9.504], [5.861, 4.404, 0.36], [7.39, 3.931, 4.214], [9.984, 1.416, 8.596], [0.46, 5.917, 1.771], [2.763, 9.864, 1.663], [8.643, 7.226, 3.483], [4.337, 6.898, 2.184], [9.154, 9.367, 1.946], [9.425, 1.84, 3.34], [6.686, 2.072, 6.465], [4.785, 0.914, 8.034], [3.755, 9.117, 8.578], [3.073, 9.941, 6.359], [9.013, 8.544, 5.831], [7.104, 7.264, 0.873], [5.128, 4.964, 4.768], [1.552, 9.302, 9.822], [8.453, 4.549, 10.566], [5.578, 4.639, 7.528], [9.819, 7.213, 0.125], [3.093, 5.355, 6.525], [10.84, 10.218, 4.045], [8.59, 1.58, 0.027], [7.795, 8.09, 9.401], [10.712, 3.514, 1.007], [3.873, 7.652, 6.331], [5.942, 7.567, 4.816], [2.303, 7.407, 0.622], [7.922, 5.976, 5.679], [1.429, 2.324, 2.993], [0.178, 5.318, 9.714], [5.784, 1.876, 0.326], [1.995, 0.667, 7.932], [9.27, 3.312, 6.773], [0.647, 9.083, 7.16], [8.944, 5.199, 2.117], [0.463, 0.666, 0.86], [7.077, 2.814, 8.863], [2.249, 5.823, 3.716], [4.709, 8.649, 10.866], [7.613, 3.002, 1.851], [2.332, 1.333, 5.206], [1.171, 3.139, 7.21], [10.22, 4.53, 4.242], [0.091, 7.721, 3.742], [3.704, 8.97, 3.859]], "Ti": [[1.997, 9.766, 8.114], [4.256, 8.822, 1.707], [4.438, 3.15, 0.253], [8.357, 1.966, 7.554], [8.287, 8.426, 0.212], [10.244, 6.07, 3.215], [0.798, 1.986, 8.499], [2.654, 6.017, 1.918], [7.106, 0.219, 5.447], [9.348, 5.19, 6.584], [7.403, 7.673, 6.026], [3.523, 0.831, 6.498], [8.861, 3.517, 3.143], [8.91, 0.188, 9.858], [7.331, 3.033, 0.068], [5.383, 2.662, 8.028]]}}, "run_times": ["melt and quench on the learned potential PET-MAD-S 1.6 (with VASP's single points, to correct its pressure), 6 runs (100 to 103 atoms): 5,278 to 10,939 s each on 4 vCPUs (AMD EPYC, Intel Xeon).", "r²SCAN+rVV10 relaxation in VASP, 6 runs (100 to 103 atoms): 1,056 to 2,836 s each on 16 vCPUs (AMD EPYC, Intel Xeon).", "r²SCAN response to a field in VASP, 4 runs (100 to 103 atoms): 2,332 to 4,743 s each on 16 vCPUs (AMD EPYC, Intel Xeon).", "r²SCAN+rVV10 force constants in VASP, 4 runs (100 to 103 atoms): 990 to 1,587 s each on 16 vCPUs (AMD EPYC).", "r²SCAN+rVV10 elastic constants in VASP, 5 runs (100 to 103 atoms): 1,366 to 3,740 s each on 16 vCPUs (AMD EPYC, Intel Xeon).", "HSE06 levels in VASP, 4 runs (100 to 103 atoms): 352 to 625 s each on 16 vCPUs (AMD EPYC, Intel Xeon).", "r²SCAN optical spectrum in VASP, 4 runs (100 to 103 atoms): 1,161 to 1,531 s each on 16 vCPUs (AMD EPYC).", "r²SCAN response to a field in VASP (again, by damped steps, as the Born charges had missed their sum rule) (103 atoms): 7,675 s on 16 vCPUs (AMD EPYC).", "r²SCAN+rVV10 elastic constants in VASP, with no result: 2,805 s on 16 vCPUs (AMD EPYC)."]}